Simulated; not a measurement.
{"formula": "CuPtWO6", "space_group": "Pc", "property": "refractive index and optical absorption", "method": {"name": "r²SCAN by independent particles, moved to HSE06's gap, without excitons, local fields, phonons or spin–orbit coupling", "program": "dft", "known_error": "We have no test on magnets, and in our tests on 54 other crystals with direct gaps over 1.2 eV, it missed the refractive index measured below the gap by 3% on average."}, "notes": ["The onsets share the error of HSE06's gap. In our tests on nine magnetic oxides of copper, HSE06's gap was always wider than the measured one, by 1.4 eV on average.", "The remaining notes are on the crystal's structure and ground state.", "r²SCAN binds monovalent Cu in oxides too weakly against divalent Cu and the metal, by about 0.1 eV for each Cu atom in our test against measurement. So it makes Cu₂O unstable against CuO and Cu, though the real one is stable.", "r²SCAN can choose the wrong magnetic order, or give one to a crystal that really has none."], "caution": "Some of these results are doubtful; see the notes after them.", "structure": {"cell": {"a": 4.621, "b": 4.636, "c": 10.144, "beta": 115.64}, "sites": [["Cu", "2a", 0, 0.2492, 0], ["Pt", "2a", 0.327, 0.2639, 0.3313], ["W", "2a", 0.6672, 0.2405, 0.6696], ["O", "2a", 0.0218, 0.4287, 0.8265], ["O", "2a", 0.3203, 0.0577, 0.5046], ["O", "2a", 0.3798, 0.4722, 0.172], ["O", "2a", 0.6087, 0.029, 0.8116], ["O", "2a", 0.6977, 0.4315, 0.5063], ["O", "2a", 0.9665, 0.0673, 0.164]], "relaxed_in": "r²SCAN", "starting_structure": "a calculated one from the Alexandria database"}, "values": {"refractive_index_at_long_wavelengths": 2.71, "electronic_permittivity": 7.36, "refractive_index_at_589_nm": 3.01, "refractive_index_at_589_nm_by_polarisation": {"nearly perpendicular to the bc plane": 2.87, "along b": 2.96, "at 6° from c": 3.19}, "birefringence_at_long_wavelengths": 0.207, "birefringence_at_589_nm": 0.323, "abbe_number": null, "onset_of_direct_absorption_at_1_per_μm_eV": 2.34, "onset_above_band_gap_eV": 0.08, "onset_of_direct_absorption_at_10_per_μm_eV": 2.55, "direct_absorption_at_589_nm_per_μm": 0, "efficiency_of_an_ideal_solar_cell_0.5_μm_thick_by_direct_absorption_percent": 14.7}, "ground_state": {"method": "r²SCAN", "program": "dft", "energy_above_hull_meV_per_atom": 71, "magnetic_order": "antiferromagnetic"}, "notes_on_the_results": {"notes": ["Every transition is moved up by 1.73 eV, which makes the least direct gap 2.33 eV, as in HSE06. The band gap in HSE06 is 2.27 eV, and without phonons nothing is absorbed between the two.", "The transition across r²SCAN's least direct gap is weak: its Kane energy 2|p|²/m is 0.05 eV, as a mean over polarisations. The first transition at that point whose mean Kane energy is 1 eV or more lies 2.77 eV higher.", "Some polarisation reaches 1 per μm at 2.33 eV, and at 2.49 eV all of them do, a spread of 0.16 eV. The first polarisation lies at 11° from c and the last nearly perpendicular to the bc plane, 85° apart.", "Up to 9 eV, the mean ε₂, smoothed by 0.1 eV, has peaks of 5.5 at 3.4 eV, 7.0 at 4.3 eV and 8.3 at 6.1 eV.", "The mean index rises by 0.4185 from 656 to 486 nm, for an Abbe number of 4.8, which doesn't count, since the crystal absorbs at or near those wavelengths.", "Sunlight (AM1.5G) offers 9.5 mA/cm² above the band gap of 2.27 eV, of which a film 500 nm thick on a mirror, with no reflection at its front, absorbs 8.1 by direct transitions. With only the radiative loss of a perfect absorber with that gap, a film's efficiency would be 14.7%. That is as uncertain as the absorption near the edge.", "The shift exceeds the gap that it corrects, so the strength of the absorption near the edge is uncertain. Where that absorption is strong, the index is uncertain too, even at long wavelengths. In a magnet one shift for all transitions is crude, and those within an ion's own shell, which colour many such crystals, are missing. If p, d or f levels of Pt and W form a band edge, spin–orbit coupling mixes them, which can brighten a weak or forbidden transition, though not one that parity forbids, and can shrink the spread between polarisations.", "The remaining notes are on the crystal's structure and ground state.", "The crystal's relaxation began in space group P4_2nm with 18 atoms in the primitive cell, and didn't keep that symmetry.", "Without a U, the gap in r²SCAN of a compound with moments on an open d shell can be several times too narrow."]}, "run_times": {"this_property": ["HSE06 single point with band energies (36 atoms, 20 k-points, bands at 12 k-points, spin-polarised): 2.9 min on 16 vCPUs (AMD EPYC).", "r²SCAN single point with independent-particle optics (36 atoms, 256 k-points, 306 bands, k·p interpolation between the k-points, spin-polarised): 9.6 min on 16 vCPUs (AMD EPYC).", "r²SCAN single point with independent-particle optics (36 atoms, 256 k-points, 1 k-point for the optics, 84 empty bands, spin-polarised): 3.0 min on 16 vCPUs (AMD EPYC).", "Together these used 4.1 vCPU-hours."]}}